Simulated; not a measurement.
{"formula": "Ba2MgB6O12", "space_group": "R-3", "property": "point defect", "of": {"defect": "interstitial O"}, "method": {"name": "r²SCAN supercell at one k-point, searched from several starting structures in PBEsol, relaxed in VASP, given its energies by single points in our DFT code, corrected for its size, and set against HSE06's band edges", "program": "VASP 6.6.1 for the supercells' structures, with our DFT code for their energies, our DFT code for the band edges and the permittivity, and pydefect 0.10.1 for the correction", "known_error": "This sort of defect wasn't checked systematically, but donors' levels deeper than 0.1 eV were 0.4 eV from measured ones on average, and anion vacancies' 0.6 eV; formation energies were 0.5 eV off for Schottky and Frenkel pairs, nearly all in halides, and a like calculation of neutral oxygen vacancies was 0.8 eV off. All those tests but the oxygen vacancies' had VASP's energies for the supercells, and not our DFT code's. The cells weren't relaxed again in our DFT code, which would usually change the energies only slightly. A capture's relaxation and emission peak are more sensitive to that."}, "notes": ["Charges from +2 to −2 were calculated, in a supercell of 84 atoms whose images lie 9.9 Å apart. There, at one mean-value k-point, away from Γ, VASP relaxed 17 defect structures with PBEsol, and then, with r²SCAN, the best at each charge that the defect held. A relaxation stops, often at its first step in the second functional, once it is predicted to gain under 4 meV more in the first or 8 meV in the second, and that gain is counted. One that runs out of steps may have up to 50 meV left. The size correction (after Kumagai and Oba) uses a static permittivity of 6.5 to 7.8 by axis.", "The remaining notes are on the crystal's structure and ground state.", "The gap in r²SCAN is typically 20 to 30% too narrow, by our tests."], "caution": "Some of these results are doubtful; see the notes after them.", "values": {"host_band_gap_eV": 7.19, "stable_charges": [2, 1, 0, -2], "further_charges_may_be_stable": true, "transition_levels": [{"charges": "+2/+1", "above_valence_band_eV": 0.05, "below_conduction_band_eV": 7.14}, {"charges": "+1/0", "above_valence_band_eV": 0.37, "below_conduction_band_eV": 6.82}, {"charges": "0/-2", "above_valence_band_eV": 2.8, "below_conduction_band_eV": 4.4}], "formation_energy_with_fermi_level_at_valence_band_top_eV": {"+2": 2.05, "+1": 2.1, "0": 2.47, "-1": 5.27, "-2": 8.06}, "formation_energy_with_fermi_level_in_mid_gap_eV": 0.87, "growth_for_these_energies": {"favours_the_defect": "most", "chemical_potentials_from_elements_at_0_K_eV": {"O": -1.1}, "in_equilibrium_with": ["O₂ gas at 1000 K and 1 bar"]}, "opposite_growth": {"chemical_potentials_from_elements_at_0_K_eV": {"O": -4.36}, "in_equilibrium_with": ["solid BaB₂O₄ from our own calculations", "solid Mg₂B₂O₅ from the Materials Project", "solid BaB₆ from the Materials Project"], "adds_to_formation_energy_eV": 3.26}, "unpaired_electrons": {"+2": 0, "+1": 1, "0": 0, "-2": 0}, "capture_of_a_carrier": {"charge_before": 0, "captures": "electron", "zero_phonon_line_eV": 4.39, "relaxation_energy_eV": null, "mean_phonon_energy_meV": null, "huang_rhys_factor": null, "classical_barrier_to_nonradiative_capture_eV": null, "emission_peak_if_radiative_eV": null, "emission_width_at_300_K_eV": null}}, "structure": {"cell": {"a": 7.079, "c": 16.611}, "sites": [["Ba", "6c", 0, 0, 0.2114], ["Mg", "3a", 0, 0, 0], ["B", "18f", 0.0563, 0.2245, 0.5885], ["O", "18f", 0.005, 0.7674, 0.0794], ["O", "18f", 0.0534, 0.2153, 0.4113]], "relaxed_in": "r²SCAN", "starting_structure": "a measured one from the Crystallography Open Database"}, "ground_state": {"method": "r²SCAN", "program": "our DFT code", "energy_above_hull_meV_per_atom": 0, "magnetic_order": "none"}, "notes_on_the_results": {"notes": ["Aligned by the mean electrostatic potential, HSE06's valence-band top lies 0.86 eV below r²SCAN's, and its conduction-band bottom 0.26 eV above r²SCAN's, whose gap is 6.08 eV with the supercell's settings. Unless it is said below, a deep level stays put while those edges move, so its depth changes by that edge's shift.", "The formation energies and levels are from single points in our DFT code with r²SCAN, at the same k-point, on the structures that VASP relaxed: the perfect cell's and the defect's at charges of +2, +1, 0, −1 and −2. The elements' energies are our DFT code's too, as the chemical potentials are. The structures, the spins, the orbitals that decide which states count and the relaxation that follows a capture are VASP's. So are r²SCAN's own gap and band edges above, and the energy by which the perfect crystal traps a carrier, which therefore compares only roughly with the energies here.", "The level (0/−2) takes more than one electron at once, but there the charge −1 lies 0.00 eV higher, so near that a negative U isn't shown.", "At a charge of −2, it has 2 B at 1.48 Å, and one O atom has moved 0.9 Å away from it. At a charge of 0, it has 1 B at 1.47 Å and 1 O at 1.52 Å. At a charge of +1, with one unpaired electron and 83% of the atoms' spin on two O, it has 1 O at 1.42 Å, and one O atom has moved 0.7 Å away from it. At a charge of +2, it has 2 O at 1.48 Å, and 2 O atoms have moved 0.6 to 0.7 Å off their sites.", "From its element at 0 K, whatever else that would form, it costs 1.10 eV less.", "At a charge of 0 the defect can capture an electron from the conduction-band bottom, which frees 4.39 eV. The energy that the atoms then give to phonons is uncertain, since before they move the captured carrier may lie partly in a band, so it isn't given, and nor is what follows from it. Any error in HSE06's gap passes into these energies. This capture is at the level (0/−1), 2.80 eV above the valence-band top and 4.39 eV below the conduction-band bottom. That isn't among the levels above, since the state at a charge of −1 misses being stable by 0.00 eV where it comes nearest. In that state, with one unpaired electron and 91% of the atoms' spin on two O, it has 1 B at 1.42 Å, and 2 O atoms have moved 0.6 to 0.8 Å away from it. The electron is taken from its band's edge, though by this method it first traps itself in this crystal, by 1.02 eV, which would lower the zero-phonon line by as much.", "That near the valence-band top, and at so high a charge, (+2/+1) may not lie in the gap at all, given the error of the correction for the cell's size.", "O₂ is taken as no richer than at 1000 K and 1 bar, and all else is at 0 K. With the Fermi level less than 3.16 eV below the conduction-band bottom its energy is below zero, so it would form until it had pushed the Fermi level back.", "The level (+2/+1) lies inside r²SCAN's own valence band, and would leave the gap if it moved with that edge to HSE06's. The level (+1/0) lies inside r²SCAN's own valence band, and would leave the gap if it moved with that edge to HSE06's. By this method, the last hole at a charge of +2 and +1 is bound hardly more deeply, if at all, than one that traps itself in the perfect crystal, which gains 0.90 eV with its self-interaction avoided. So it may belong or pass to the host, and those charges may not be stable. Each charge's spin was chosen at a k-point that splits degenerate levels, and in PBEsol unless another came close there, so a higher one may be the true one. Only its likeliest places were calculated, so a lower one may have been missed. Only the nearest neighbours are listed, so longer bonds may be left out. HSE06 often makes so wide a gap too narrow, by a few tenths of an eV or, in the widest, by over 2 eV, so levels may lie further from one edge or both than is given, and one just inside the true gap may be missed. The edges' error also passes into the formation energies of charged states, and of those with a shallow or localised carrier."]}, "run_times": {"this_property": ["Our DFT code, r²SCAN single point (21 atoms, 50 k-points): 8 s on 4 vCPUs (AMD EPYC).", "Our DFT code, HSE06 single point with band energies (21 atoms, 3×3×3 k-mesh, bands at 2 k-points): 46 s on 16 vCPUs (AMD EPYC).", "Our DFT code, r²SCAN single point with band energies (21 atoms, 80 k-points, bands at 4 k-points): 15 s on 4 vCPUs (AMD EPYC).", "Our DFT code, r²SCAN DFPT Γ-point phonons, permittivity and Born charges with their ground state (21 atoms, 50 k-points, further k-points of its own for the field's response): 28 s on 16 vCPUs (AMD EPYC).", "pydefect, finite-size charge corrections, 20 runs: 2 to 4 s each on 4 vCPUs (AMD EPYC), summing to 53 s.", "Our DFT code, r²SCAN single point, 6 runs (1 k-point): from 21 s (85 atoms, charged cell) to 63 s (85 atoms, spin-polarised, charged cell) on 4 vCPUs (Intel Xeon), summing to 3.9 min.", "Its runs, timed or not, include those on the perfect crystal, and any on an element, but not those behind its hull of competing phases."]}}